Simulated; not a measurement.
{"formula": "GdCoGa2", "space_group": "Cmmm", "property": "a calculation that gave no result", "of": {"calculation": "the vibrations' shifts with pressure"}, "method": {"name": "the vibrations' shifts with pressure, for the crystal as relaxed in r²SCAN", "program": "dft"}, "notes": ["The remaining notes are on the crystal's structure and ground state.", "r²SCAN puts the magnetic metals Cr, Fe and Co too low in energy beside many of their compounds, so one that has been made can seem unstable, most of all where that element is among its competing phases.", "r²SCAN can give a metal moments that are too large, or that the real one lacks, and can choose the wrong order."], "caution": "The crystal's structure or ground state is in some doubt; see the notes after the results.", "structure": {"cell": {"a": 4.09, "b": 17.634, "c": 4.046}, "sites": [["Gd", "4i", 0, 0.3558, 0], ["Co", "4j", 0, 0.0731, 0.5], ["Ga", "2a", 0, 0, 0], ["Ga", "2c", 0.5, 0, 0.5], ["Ga", "4j", 0, 0.2085, 0.5]], "relaxed_in": "r²SCAN", "starting_structure": "a calculated one from the Materials Project"}, "ground_state": {"method": "r²SCAN", "program": "dft", "energy_above_hull_meV_per_atom": 49, "magnetic_order": "antiferromagnetic"}, "notes_on_the_results": {"notes": ["It was stopped before it finished.", "The remaining notes are on the crystal's structure and ground state.", "In its magnetic order, a distortion strains the crystal by up to 0.2% and shifts atoms by up to 0.01 Å, which is averaged out in the structure that is given."]}, "run_times": {"this_calculation": ["r²SCAN relaxation in a fixed cell, 9 runs (16 atoms, 288 k-points, spin-polarised): from 80 s (2 steps) to 2.4 min (5 steps) on 16 vCPUs (AMD EPYC), summing to 16 min.", "r²SCAN finite-difference Γ-point phonons with their ground state, 2 runs (16 atoms, 288 k-points, spin-polarised): 2.9 to 4.1 h each on 16 vCPUs (Intel Xeon).", "r²SCAN finite-difference Γ-point phonons with their ground state, unfinished (16 atoms, 288 k-points, spin-polarised): 5.4 h on 16 vCPUs (Intel Xeon).", "Together these used 202 vCPU-hours."]}}